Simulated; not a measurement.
{"formula": "Mo6Co7", "space_group": "R-3m", "property": "lattice thermal conductivity", "of": {"temperature_K": 600}, "method": {"name": "the phonons' Boltzmann equation with three-phonon, four-phonon and isotope scattering but none by electrons or spins, and wave-like tunnelling between branches, on forces from r²SCAN", "program": "The DFT code, phono3py 4.13 and FourPhonon 1.3, with our own scripts for the force constants", "known_error": "In our test on six metals, against the lattice's part in published calculations that have the electrons' scattering, three came within 15% and three were about 2 to 4 times too high, and four carbides and nitrides that we checked for their high values were 4 to 9 times too high."}, "notes": ["The conductivity is a mean over directions, for the perfect lattice as it is at 0 K, whether or not that survives to this temperature.", "The force constants were fitted to the forces in 84 randomly displaced supercells, without the long-range forces of Born charges, which need a gap.", "The forces are those of the ferromagnetic state that was calculated, at 0 K. Heat that the spins carry is left out, and so is their scattering of phonons. That scattering would lower the lattice's part, above all where the spins are disordered.", "In r²SCAN the crystal has no gap, or one of under 0.1 eV. Heat that electrons carry, which is most of a good metal's, is left out, and so is their scattering of phonons. In our test, InAs, InSb and black phosphorus, whose calculated gaps are under 0.1 eV, came within 13% of their measured conductivities. Cu, TiC and θ-TaN came within 15% of the lattice's part in published calculations that have that scattering, but W was 4 times as high. Al was about 2 to 3.5 times as high as published even without it. TiN, HfN, TaC and NbC, which were checked for their high values, were 4 to 9 times as high as published lattice parts.", "The strongest bonds set the cubic forces' share, which says little of a loosely held atom.", "The carriers' medians are weighted by the heat that each mode carries, and that of the free path needn't be the product of the other two. These medians follow whichever modes still carry the heat, so more scattering can raise them.", "Branches are counted from the lowest at each wavevector.", "The phonons' mesh has 729 wavevectors, and a listed mode's share of the heat is that of all its equivalent wavevectors together. The modes nearest Γ also stand for the longer waves that the mesh misses, so their shares, and those of the lowest frequencies, depend on the mesh.", "Tunnelling between branches is in the conductivity, and is left out of the shares of the heat and of the medians. Tunnelling isn't calculated again for any figure in grains, with one isotope or without four-phonon scattering.", "The grains' walls are taken to scatter every phonon.", "The heat capacity and the diffusivity too are the vibrations' alone.", "The supercells' electrons are smeared by 0.2 eV, which weakens any anomaly that comes from the Fermi surface.", "Wavevectors q are in the reciprocal axes of the conventional cell.", "The remaining notes are on the crystal's structure and ground state.", "r²SCAN puts the magnetic metals Cr, Fe and Co too low in energy beside many of their compounds, so one that has been made can seem unstable, most of all where that element is among its competing phases.", "r²SCAN can give a metal moments that are too large, or that the real one lacks, and can choose the wrong order."], "caution": "The crystal's structure or ground state is in some doubt; see the notes after the results.", "values": {"conductivity_W_per_m_K": 5.7, "conductivity_by_axis_W_per_m_K": {"a": 6.0, "b": 6.0, "c": 5.1}, "isotopically_pure_conductivity_W_per_m_K": 5.9, "conductivity_in_100_nm_grains_W_per_m_K": 4.6, "lattice_thermal_diffusivity_mm2_per_s": 1.8, "isochoric_heat_capacity_MJ_per_m3_K": 3.17, "heat_carriers": {"median_free_path_nm": 13, "median_speed_km_per_s": 2.5, "median_lifetime_ps": 5.1, "percent_of_heat_capacity_that_carries_half_the_heat": 2.3}, "frequency_below_which_heat_is_carried_cm-1": {"50%": 87, "90%": 204}, "percent_of_heat_by_frequency_cm-1": {"0 to 25": 3, "25 to 50": 14, "50 to 75": 26, "75 to 100": 16, "100 to 125": 8, "125 to 150": 7, "150 to 175": 5, "175 to 200": 7, "200 to 225": 6, "225 to 250": 3, "over 250": 3}, "percent_of_heat_by_branch": {"1": 17, "2": 17, "3": 22, "4": 5, "5": 5, "6": 1, "7 to 39": 33}, "modes_that_carry_the_most_heat": [{"branch": 3, "at": "q = (1/9, 0, 0)", "equivalent_wavevectors": 6, "frequency_cm-1": 53, "speed_km_per_s": 5.7, "lifetime_ps": 16, "percent_of_heat": 4.2}, {"branch": 3, "at": "q = (0, 1/9, 1/3)", "equivalent_wavevectors": 6, "frequency_cm-1": 58, "speed_km_per_s": 5.6, "lifetime_ps": 17, "percent_of_heat": 3.5}, {"branch": 3, "at": "q = (1/9, 0, 1/3)", "equivalent_wavevectors": 6, "frequency_cm-1": 58, "speed_km_per_s": 5.6, "lifetime_ps": 14, "percent_of_heat": 2.9}, {"branch": 2, "at": "q = (1/9, 0, 0)", "equivalent_wavevectors": 6, "frequency_cm-1": 27, "speed_km_per_s": 2.9, "lifetime_ps": 27, "percent_of_heat": 1.8}, {"branch": 1, "at": "q = (1/9, 0, 0)", "equivalent_wavevectors": 6, "frequency_cm-1": 24, "speed_km_per_s": 2.6, "lifetime_ps": 29, "percent_of_heat": 1.6}, {"branch": 3, "at": "q = (0, 1/9, 2/3)", "equivalent_wavevectors": 6, "frequency_cm-1": 72, "speed_km_per_s": 5.4, "lifetime_ps": 11, "percent_of_heat": 1.6}, {"branch": 3, "at": "q = (1/9, 1/9, 1/3)", "equivalent_wavevectors": 12, "frequency_cm-1": 91, "speed_km_per_s": 5.0, "lifetime_ps": 5.8, "percent_of_heat": 1.4}, {"branch": 3, "at": "q = (1/9, 0, 2/3)", "equivalent_wavevectors": 6, "frequency_cm-1": 72, "speed_km_per_s": 5.4, "lifetime_ps": 9.2, "percent_of_heat": 1.4}], "heat_capacity_weighted_anharmonic_linewidth_percent_of_frequency": 1.2, "cubic_forces_at_classical_thermal_displacements_percent_of_harmonic": 18, "four_phonon_percent_of_heat_carrying_phonons_scattering": 11, "tunnelling_percent_of_conductivity": 6}, "structure": {"cell": {"a": 4.756, "c": 25.549}, "sites": [["Mo", "6c", 0, 0, 0.1666], ["Mo", "6c", 0, 0, 0.3479], ["Mo", "6c", 0, 0, 0.4529], ["Co", "3a", 0, 0, 0], ["Co", "18h", 0.1681, 0.8319, 0.9243]], "relaxed_in": "r²SCAN", "starting_structure": "a measured one from the Crystallography Open Database"}, "ground_state": {"method": "r²SCAN", "program": "dft", "energy_above_hull_meV_per_atom": 83, "magnetic_order": "ferromagnetic", "kind_of_order_is_decided_in_this_method": false}, "notes_on_the_results": {"notes": ["The conductivity would be 14% higher without four-phonon scattering, and unchanged in the relaxation-time approximation.", "Our own correction for the longest sound waves, which phono3py's mesh samples poorly, gives 8% of the conductivity.", "A separate calculation of its harmonic spectrum, by frozen waves, found no imaginary mode at its own wavevectors.", "The remaining notes are on the crystal's structure and ground state.", "The magnetic order is undecided, since the lowest states are too close to rank with confidence."]}, "run_times": {"this_property": ["Drawing of randomly displaced supercells: 2 s on 4 vCPUs (AMD EPYC).", "r²SCAN single point, 92 runs (spin-polarised): from 58 s (39 atoms, 36 k-points) to 5.0 min (65 atoms, 36 k-points) on 16 vCPUs, summing to 4.3 h.", "phono3py and FourPhonon, phonon Boltzmann transport with three-phonon scattering and randomly sampled four-phonon processes, after a fit of force constants to given forces (13 atoms, 729 three-phonon q-points): 3.0 min on 16 vCPUs (AMD EPYC).", "Together these used 70 vCPU-hours."]}}